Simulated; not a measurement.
{"film": "amorphous In–Zn oxide (In:Zn = 1:5)", "defect": "one added F", "series": "Added F atoms in amorphous In–Zn oxide (In:Zn = 1:5), from site to site", "method": "Plane-wave PAW DFT in our DFT code, at the one k-point (¼, ¼, ¼) and at the film's own fixed lattice. r²SCAN found the structures, with the middle of a smooth cutoff at 330 eV in the searches and then at 540 eV. HSE06, DD-PBE0 and HISS are single points at those structures, at 510 eV. DD-PBE0 has 1/ε∞ = 0.253 of exact exchange, by the film's calculated ε∞, and HISS is a double range-separated hybrid. An even number of electrons was relaxed without spin, and then tested for a lower magnetic state in r²SCAN, but not in the hybrids. \"HSE06, relaxed\" is no single point, but has each structure converged again in HSE06. At each charge DFT relaxed starting structures about the site. Where a first round of those gave a form of the wanted sort, with an even number of electrons, a learned potential proposed more. The lowest form of that sort was taken, which needn't be the lowest in the cell. Where hops were searched, it then settled, step by step, into any lower minimum that it reaches with its charge kept, either over less than 0.2 eV or, if that minimum is no hop away, by a way no higher than its lowest hop. The film wasn't annealed about it. Only the ion F⁻ was searched, between the film's atoms or in the place of an O that it pushes out. The first starts lay within about 3.5 Å of the chosen O, and were followed wherever they relaxed to. A formation energy has the Fermi level at the same method's conduction edge, counts F from ½F₂ at rest, and has Kumagai and Oba's correction for a charge's images. The edges are from a 2×2×2 mesh through Γ. Electrons that spread over more than a quarter of the atoms are the band's, and give no value. Atoms' charges and spins, lengths and harmonic wavenumbers are r²SCAN's, the last with all but the defect's own atoms held. A free energy adds the ideal gases, those atoms' modes and an O₂'s spin states, less the chosen O's three modes for each O of the film that those atoms include or replace, and no other change in the film's vibrations or edges. To see whether the glass itself had relaxed, each of r²SCAN's forms was undone and relaxed, which can miss a gain. A form one hop away wasn't, and may include one. It's the end of a hop that was recorded, and others may end lower. In, Ga and Zn count as bonded to O, F or N within 2.65, 2.35 and 2.5 Å, and to Cl within 0.35 more. Two anions are bonded within 2.1 Å, or 2.3 with Cl. A metal's count of O leaves out an added O₂. Its bond to O is broken or made if it passes that length by 0.15 Å on both sides. Coordinates are in Å from the middle of the defect's anions, or from the O that has most of a lone hole, as are a form's distances to the chosen site and to other forms. The film's change leaves out any atom that is added or taken out, with its bonds.", "film's_making": "The film is modelled by 6 cubic, periodic and stoichiometric cells of 150 atoms, with no surface and no hydrogen of their own. A learned potential cooled each from a melt, at 30 K/ps from 1,900 to 700 K, at no pressure. Most compositions were cooled more slowly, but those like this one then tend to crystallise. 2 more of this film's cells were dropped for beginning to crystallise. r²SCAN relaxed the cells to zero pressure, though a cube keeps a shear stress of about 1 GPa, and aged them: it put a vacancy (neutral, and +2) or a proton at each O, or a hydride beside each metal atom, relaxed, undid that and relaxed again, and kept any form that was over 0.04 eV lower with no O–O or metal–metal bond. A wider search can still find lower ones. A sputtered or ALD film isn't made so, and its structure may differ.", "known_errors": "At 30 sites of ten such defects in three compositions, r²SCAN's search was repeated with up to twice the starts and other random shakes. Of their 55 forms, 51 kept their energy within 0.05 eV. The other four differed by 0.3 to 0.5 eV (20 to 35% of r²SCAN's mean gap), two each way, so a search can miss a lower form. In cells four times as large, relaxed again in r²SCAN at the lower cutoff and with no new search, 55 formation energies moved by 0.13 eV, and 39 levels by 0.12 (root mean squares; both about 9% of that gap). Those of charged added O, of two holes and of two trapped electrons moved by up to 0.5. At the same structures, 16 r²SCAN levels differed in VASP by 0.04 eV, and 47 formation energies by 0.08 (root mean squares; 3 and 6% of that gap).", "lab_check": "No energy or level of this defect in an amorphous film was compared with a measurement, so those and their trends with composition are unchecked. In crystals, the enthalpies of making ZnF₂ and GaF₃ from their metals' oxides and F₂, with O₂ given off, were compared with measured ones, at 298 K and with r²SCAN's harmonic modes. HSE06's were 2.5% off (0.05 eV for each F; a root mean square), within our bar of 0.2 eV, r²SCAN's and DD-PBE0's 3%, and HISS's 6%. HSE06's gap of amorphous InGaZnO₄ is 21% under measured ones, and DD-PBE0's and HISS's are 8 to 9% over.", "cell": {"atoms": "In12 Zn60 O78", "side_Å": 12.22, "film's_density_g/cm³": 5.92}, "site": "cell 6, site 72, an O that was chosen at random, apart from its cell's others", "cell's_gap_eV": {"r²SCAN": 0.99, "HSE06": 2.12, "DD-PBE0": 2.84, "HISS": 3.03, "HSE06, relaxed": 2.14}, "calculated_static_permittivity_in_the_correction": 12.1, "charges": [{"charge": "−1", "starting_structures": "45", "it_is": "a fluoride ion", "its_anions": [{"atom": "F", "its_metals_(and_how_many_O_each_has)": "Zn at 1.98 Å (3 O), Zn at 1.98 Å (3 O)", "Bader_charge_e": -0.8}], "from_the_chosen_site_Å": 5.71, "film's_change": {"furthest_move": "O by 0.95 Å", "move_over_0.5_Å": "3 O", "bonds_broken": "1 In–O and 1 Zn–O", "bonds_made": "1 In–O and 2 Zn–O"}, "atoms_within_3.5_Å_xyz": "F 0.00 0.00 0.00; Zn 1.02 -1.14 1.26; Zn -1.20 -1.25 -0.97; Zn -1.33 1.96 -1.05; O -2.17 0.31 -1.69; O 2.20 -1.80 -0.16; O -0.52 -2.19 1.76; O -0.06 2.86 0.00; O -0.24 -1.85 -2.52; Zn 1.75 2.59 0.38; Zn 1.65 -1.89 -1.96; O -2.77 -1.80 0.03; O -1.12 -0.05 3.14; O 2.57 -0.48 2.20; Zn -2.44 -1.54 1.96", "its_own_atoms'_wavenumbers_cm⁻¹": [373, 313, 136], "formation_energy_eV": {"r²SCAN": -3.15, "HSE06": -3.12, "DD-PBE0": -3.45, "HISS": -3.88}, "of_which_the_images'_correction_in_r²SCAN_eV": 0.1, "to_add_for_a_free_energy_eV": {"against": "1 bar of F₂", "100 °C": 0.32}}], "notes": ["At charge −1, relaxing in HSE06 led to another structure, with a move of 0.6 Å, so that has no value."], "note_on_the_runs": "A run of rough relaxations has up to four, with the time of all and the steps of the longest.", "run_times": ["rough r²SCAN relaxations of a search, in our DFT code, 13 runs (150 to 151 atoms): 79 to 1,717 s each on 4 vCPUs (AMD EPYC, Intel Xeon).", "relaxations with a learned potential, and not DFT (151 atoms): 4 s on one shared H100.", "r²SCAN relaxation and single point, in our DFT code, 3 runs (150 to 151 atoms): 115 to 144 s each on 8 vCPUs (AMD EPYC).", "single points in HSE06, DD-PBE0, HISS, with the search for lower states, in our DFT code (151 atoms): 40 s on one H100.", "HSE06 relaxation and single point, in our DFT code (151 atoms): 21 s on one H100.", "r²SCAN force constants by finite differences, in our DFT code, 2 runs (150 to 151 atoms): 207 to 224 s each on 8 vCPUs (AMD EPYC, Intel Xeon).", "the molecule F₂ in each method, with its modes, in our DFT code (2 atoms): 143 s on 8 vCPUs (AMD EPYC).", "rough r²SCAN relaxations of a search, in our DFT code (150 atoms): 28 s on 8 vCPUs (AMD EPYC).", "single points in HSE06, DD-PBE0, HISS, with the search for lower states, in our DFT code (150 atoms): 672 s on 16 vCPUs (Intel Xeon).", "HSE06 relaxation and single point, in our DFT code (150 atoms): 268 s on 16 vCPUs (AMD EPYC).", "single points in r²SCAN, HSE06, DD-PBE0, HISS, with the search for lower states, in our DFT code (150 atoms): 3,629 s on 16 vCPUs (AMD EPYC).", "single points in HSE06, with the search for lower states, in our DFT code (150 atoms): 1,256 s on 16 vCPUs (AMD EPYC)."]}